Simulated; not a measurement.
{"formula": "LiIBr5", "space_group": "P-1", "property": "orbital make-up of the electronic states", "method": {"name": "r²SCAN+rVV10, with Löwdin's projections of the states", "program": "our DFT code", "known_error": "In our tests on 61 crystals, our DFT code and VASP agreed within 0.05 eV on a centre and 1 point on a share nine times in ten, but another choice of orbitals often changes a share by 10 to 60% of itself, and typically moves a centre by 0.1 eV, or by 0.3 for an early metal's d and 0.7 for a metal's p."}, "notes": ["Our DFT code projects the states on free atoms' orbitals, made orthogonal by Löwdin's method, and our own script averages over energy, so counts and shares are approximate.", "A shell's centre is the mean energy of the middle 80% of its filled states, over all its element's atoms, and its marks are the means around their 10% and 90% points. Its count includes its share of the bonds, so a formally empty shell has one too.", "Energies are from the valence-band top, and states are counted down to −17 eV. A shell may have gaps between its marks, so its centre is a mean and needn't be a level. Weight in a distant band can pull a mark far out, and the centre too.", "The shares of the highest filled and the lowest empty state are means over any states that are degenerate with them. Those within 0.3 eV can differ, since a flatter band nearby can outweigh that state.", "The rest of the states lies in shells that aren't named, such as most elements' outer s, or in no orbital, as between the atoms. Most metals' empty p shells aren't projected on, so their neighbours' counts and shares take in part of that weight.", "These states are calculated without spin–orbit coupling, which would split Br 4p and I 5p.", "The remaining notes are on the crystal's structure and ground state.", "The gap of a halide in r²SCAN+rVV10 is typically 25 to 35% too narrow, by our tests."], "caution": "The crystal's structure or ground state is in some doubt; see the notes after the results.", "structure": {"cell": {"a": 7.986, "b": 7.811, "c": 7.99, "alpha": 91.53, "beta": 90.97, "gamma": 114.41}, "sites": [["Li", "1a", 0, 0, 0], ["Li", "1d", 0.5, 0, 0], ["I", "2i", 0.1415, 0.5344, 0.2791], ["Br", "2i", 0.1025, 0.3505, 0.821], ["Br", "2i", 0.1185, 0.8259, 0.7487], ["Br", "2i", 0.347, 0.2286, 0.0333], ["Br", "2i", 0.3947, 0.8839, 0.3127], ["Br", "2i", 0.448, 0.4091, 0.3673]], "relaxed_in": "r²SCAN+rVV10", "starting_structure": "a calculated one from the Alexandria database"}, "values": {"filled_shells": {"I 5p": {"electrons_per_atom": 4.3, "centre_eV": -3.59, "lower_mark_eV": null, "upper_mark_eV": -0.6}, "Br 4p": {"electrons_per_atom": 5.3, "centre_eV": -1.77, "lower_mark_eV": -4.4, "upper_mark_eV": -0.5}}, "shares_within_0.3_eV_of_the_valence_band_top_percent": {"Br 4p": 84, "I 5p": 14, "the rest": 2}, "shares_within_0.3_eV_of_the_conduction_band_bottom_percent": {"Br 4p": 60, "I 5p": 34, "the rest": 6}, "shares_of_the_highest_filled_state_percent": {"Br 4p": 80, "I 5p": 19, "the rest": 2}, "shares_of_the_lowest_empty_state_percent": {"Br 4p": 58, "I 5p": 33, "the rest": 9}}, "ground_state": {"method": "r²SCAN+rVV10", "program": "our DFT code", "energy_above_hull_meV_per_atom": 60, "magnetic_order": "none"}, "notes_on_the_results": {"notes": ["Part of I 5p lies far down, among the s bands, which pull its lower mark down to −6.9 eV, so that isn't given as a value.", "The remaining notes are on the crystal's structure and ground state.", "The crystal's relaxation moved far from the starting structure."]}, "run_times": {"this_property": ["Our DFT code, r²SCAN+rVV10 single point with density of states (14 atoms, 4×4×4 k-mesh, 448-point k-mesh for the density of states): 30 s on 16 vCPUs (AMD EPYC)."]}}